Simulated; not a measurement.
{"material": "amorphous Sb₁₇Se₈₃", "family": "infrared chalcogenide glasses", "design": {"base": "Se", "second": "Sb", "second_percent": 17, "third": null, "third_percent": 0, "fourth": null, "fourth_percent": 0}, "nominal_atomic_percent": {"Sb": 17.0, "Se": 83.0}, "method": "One cell of this glass. A learned potential (a NEP) made a melt of about 100 atoms at 1400 K. The DFT code then cooled it on r²SCAN+rVV10's own forces, from 1200 to 300 K at 14 K/ps under 0.3 GPa, at Γ, with large-core PAW datasets, a cutoff of 300 eV, a smearing of 0.15 eV, steps of 10 fs and a loose convergence of the electrons. It then relaxed the atoms and the volume at 0 K, with its usual datasets. One cell's values scatter about the glass's. The load was chosen to bring six trial glasses near their measured densities when a learned potential cooled them. So fast a quench leaves more disorder than a real glass has, and the composition may really crystallise or unmix. The DFT code calculated the cells in r²SCAN+rVV10 at Γ, without spin. A cell counts as relaxed if no force is over 0.15 eV/Å. A learned potential proposes how the ions follow a strain or a field, and directions in which it slides are pinned. That can leave one cell's modulus a fifth too high. The moduli are Voigt's averages, an upper bound. Neighbours are counted within 0.4 Å of the sum of their covalent radii but not across four-membered rings, and their means are over the atoms. The mean bond length averages each kind of bond's median. The formation energy is from the elements' crystals, in the same build and at the same cutoff but on their own k-meshes, with no correction. The electrons' responses are plain r²SCAN's. ε∞ and the Born charges are by perturbation theory, on a shifted 2×2×2 mesh. The spectrum is the DFT code's, of independent electrons on a 2×2×2 mesh, with the empty bands raised by HSE06's shift. Tauc's line is fitted where α is 100,000 to 400,000 per cm. The index is at 1550 nm, from that spectrum alone. The index leaves out the defects' absorption, below the Tauc gap or under 0.25 eV in r²SCAN. From that cut up to the foot of the range of Tauc's fit, or to 0.2 eV above the cut if that is higher, ε₂ is capped by a curve of Tauc's form, (1 − cut/E)², which is scaled to meet the spectrum there, so that ε₂ falls to zero with no step. That shape is a choice. The cut, and the share of ε₂ that the cap keeps, are the whole glass's. A nearly gapless cell's index can be a fifth from the others'. In plain r²SCAN this cell's gap is 1.28 eV at Γ, but 1.22 eV on the spectrum's mesh, so a gap at Γ overstates its band gap.", "check_against_measurements": "None of these values has been checked against measurements.", "atoms_in_the_cell": {"Sb": 16, "Se": 81}, "density_g_per_cm3": 4.589, "youngs_modulus_gpa": null, "mean_coordination": 2.206, "mean_bond_length_angstrom": 2.478, "formation_energy_ev_per_atom": -0.02, "static_dielectric_constant": 11.368, "refractive_index": 2.781, "tauc_gap_ev": 1.592, "bulk_modulus_gpa": null, "shear_modulus_gpa": null, "electronic_dielectric_constant": 7.863, "hse06_gap_between_levels_at_gamma_ev": 1.813, "failures": [], "structure_relaxed_by_dft": {"cubic_cell_side_angstrom": 14.454, "positions_angstrom": {"Sb": [[13.959, 2.256, 1.81], [11.46, 3.319, 7.092], [6.66, 11.566, 11.002], [1.414, 5.821, 9.857], [3.269, 5.047, 13.365], [4.042, 6.562, 4.308], [4.778, 1.321, 9.26], [2.097, 10.129, 8.081], [10.911, 1.041, 4.223], [11.928, 13.317, 10.561], [1.685, 14.188, 8.415], [12.928, 13.534, 0.203], [8.914, 3.913, 13.426], [1.809, 8.62, 1.893], [2.809, 14.13, 0.569], [9.245, 12.731, 13.751]], "Se": [[13.249, 5.836, 1.912], [10.593, 0.076, 12.432], [3.78, 10.018, 6.08], [12.342, 9.734, 8.68], [4.083, 13.856, 5.262], [14.419, 11.18, 2.937], [10.031, 6.925, 6.189], [7.623, 1.73, 14.115], [6.83, 9.226, 3.964], [10.161, 10.581, 6.144], [2.319, 6.081, 2.408], [4.599, 12.192, 3.766], [6.975, 10.406, 8.715], [2.335, 8.383, 5.165], [7.847, 13.761, 10.256], [12.973, 1.887, 5.595], [0.99, 3.717, 8.267], [10.651, 1.234, 8.533], [8.911, 2.445, 9.619], [11.593, 5.858, 0.195], [13.821, 9.184, 10.441], [7.897, 6.098, 5.727], [13.713, 6.253, 7.012], [9.386, 8.517, 1.376], [10.852, 11.025, 3.991], [9.529, 3.146, 5.423], [3.3, 12.508, 13.0], [9.678, 12.868, 6.687], [10.979, 7.992, 14.077], [5.721, 13.352, 1.894], [13.239, 7.528, 5.133], [11.722, 2.398, 0.485], [1.094, 4.906, 6.256], [8.324, 6.489, 1.648], [13.194, 14.398, 2.837], [4.677, 5.915, 8.112], [10.175, 3.76, 11.156], [6.437, 6.434, 0.244], [13.98, 12.435, 11.965], [6.106, 3.273, 10.447], [13.89, 12.995, 7.862], [1.019, 0.584, 10.773], [7.244, 5.685, 12.572], [6.629, 4.73, 8.676], [6.477, 2.734, 6.082], [10.449, 6.571, 8.487], [3.373, 2.546, 2.125], [6.851, 8.355, 9.871], [0.989, 8.264, 13.877], [11.168, 11.49, 0.52], [2.855, 7.574, 12.644], [6.525, 8.04, 5.948], [5.189, 8.148, 2.583], [0.821, 4.66, 14.264], [5.486, 3.425, 2.665], [13.711, 8.998, 2.308], [10.654, 3.022, 2.532], [4.657, 7.591, 9.819], [6.75, 14.413, 8.28], [8.964, 12.325, 3.16], [6.511, 1.746, 3.954], [0.482, 11.427, 6.46], [0.529, 11.939, 0.787], [7.859, 12.786, 5.206], [10.346, 8.747, 9.373], [1.917, 0.071, 4.517], [6.126, 11.396, 0.689], [3.069, 12.149, 9.303], [5.962, 0.84, 12.69], [4.256, 2.449, 6.994], [11.954, 5.894, 3.918], [2.117, 2.376, 4.137], [0.654, 1.065, 14.182], [8.959, 10.819, 12.017], [3.836, 1.574, 13.388], [2.804, 4.054, 11.055], [12.866, 10.328, 12.258], [14.095, 3.757, 12.449], [3.981, 10.75, 14.377], [13.637, 5.689, 11.222], [13.235, 1.083, 9.997]]}}, "notes_on_the_results": {"why_null": "Values of youngs_modulus_gpa, bulk_modulus_gpa and shear_modulus_gpa that aren't known to be sound are left out."}, "run_times": ["melt and quench on a learned NEP in LAMMPS, and an anneal on PET-MAD-S 1.6, of which only 4 hot melts are used here, 6 runs (97 to 104 atoms): 671 to 757 s each on 4 vCPUs (Intel Xeon).", "r²SCAN+rVV10 dynamics in the DFT code, for one of a quench's four stages, 16 runs (97 to 104 atoms): 3,116 to 11,450 s each on 16 vCPUs (Intel Xeon).", "r²SCAN+rVV10 relaxation, 4 runs (97 to 104 atoms): 178 to 486 s each on 8 vCPUs (AMD EPYC, Intel Xeon).", "r²SCAN+rVV10 elastic constants in the DFT code, with the ions' moves proposed by the learned potential PET-MAD-S 1.6, 4 runs (97 to 104 atoms): 193 to 706 s each on 16 vCPUs (Intel Xeon).", "r²SCAN optical spectrum and HSE06 levels in the DFT code, 4 runs (97 to 104 atoms): 183 to 299 s each on 16 vCPUs (Intel Xeon).", "r²SCAN response to a field in the DFT code, 4 runs (97 to 104 atoms): 494 to 2,886 s each on 16 vCPUs (AMD EPYC, Intel Xeon).", "r²SCAN+rVV10 force constants in the DFT code, along moves proposed by the learned potential PET-MAD-S 1.6, 4 runs (97 to 104 atoms): 146 to 297 s each on 16 vCPUs (AMD EPYC, Intel Xeon)."]}